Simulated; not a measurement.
{"material": "amorphous Mg₅₅W₄₅", "family": "amorphous metals", "design": {"base": "Mg", "second": "W", "second_percent": 45, "third": null, "third_percent": 0, "fourth": null, "fourth_percent": 0}, "nominal_atomic_percent": {"Mg": 55.0, "W": 45.0}, "method": "One cell of this glass, which learned potentials quenched from the melt and DFT then relaxed. One cell's values scatter about the glass's. So fast a quench leaves more disorder than a real glass has, and the composition may really crystallise or unmix. VASP then calculated the cells in r²SCAN at one k-point, without spin. A cell counts as relaxed if no force is over 0.15 eV/Å. For the moduli, our DFT code relaxed the atoms of this cell further, to a tolerance of 0.01 eV/Å, in r²SCAN at one k-point, at VASP's volume and with spin treated as in VASP. No atom moved by more than 0.04 Å. Our DFT code then relaxed the atoms again under each of six strains, at ±1%. A cell gives no moduli if an atom then moves by over 0.15 Å. One k-point is coarse for a metal, so a finer mesh could move the moduli either way. The moduli are Voigt's averages, an upper bound. Neighbours are counted within the mean of their solid-angle shells, and their means are over the atoms. The mean bond length averages each kind of bond's median. The formation energy is from the elements' crystals and molecules, whose runs had their own cutoff and k-meshes, with no correction.", "check_against_measurements": {"summary": "Against measurements on amorphous metals, this method's mean error, and its root-mean-square error in a change, were: density 3% high and 9% (31 cases); Young's modulus 9% low and 17% (58 cases, and 2 with no value). Over amorphous materials of all sorts, they were 1% high and 2% for 50 bond lengths, and 1% high and 13% for 53 coordination numbers. No formation energy or thermal conductivity was compared. Magnetisations were compared almost only for alloys rich in Fe, Co and Ni. The spins start parallel, so a dilute alloy can keep a moment here and really be no ferromagnet, as Co₄₅Y₅₅ did, with 0.12 T. Moduli for which DFT relaxed the atoms under strain, as here, weren't compared with measurements. In those that were, a learned potential proposed how the atoms shift, which relaxes them less fully, and so gives stiffer values. So this record's method is probably further below measured moduli, on average, than that comparison shows.", "properties": {"density": {"bar": "missed, with an error in a change of 9%, against a bar of 5.5% and 80% for predicting no change", "least_change_taken_as_resolved": "10%"}, "Young's modulus": {"bar": "unchecked", "least_change_taken_as_resolved": "22%"}}}, "caution": "Some of these results are doubtful; see the notes after them.", "atoms_in_the_cell": {"Mg": 55, "W": 45}, "density_g_per_cm3": 8.24, "youngs_modulus_gpa": 71.921, "mean_coordination": 12.44, "mean_bond_length_angstrom": 3.006, "formation_energy_ev_per_atom": 0.398, "bulk_modulus_gpa": 74.104, "shear_modulus_gpa": 26.871, "failures": [], "structure_from_the_learned_potential": {"cubic_cell_side_angstrom": 12.547, "positions_angstrom": {"Mg": [[9.467, 4.289, 4.584], [10.149, 12.435, 1.234], [1.105, 10.582, 6.165], [10.832, 7.118, 4.143], [8.32, 7.415, 5.831], [0.258, 9.654, 2.877], [0.633, 5.069, 3.983], [1.901, 2.808, 8.506], [5.492, 11.377, 3.805], [0.603, 4.147, 1.205], [3.168, 7.447, 7.671], [5.33, 1.964, 6.909], [9.924, 7.509, 12.464], [11.522, 4.091, 9.07], [9.176, 2.521, 10.058], [11.997, 2.716, 5.591], [3.309, 4.55, 2.441], [11.38, 5.519, 6.619], [8.099, 6.473, 2.952], [6.056, 8.444, 4.033], [11.089, 12.227, 10.945], [8.799, 2.441, 7.083], [8.149, 10.363, 4.592], [10.987, 9.941, 5.152], [11.495, 2.587, 11.935], [11.703, 1.298, 8.35], [0.782, 12.168, 0.896], [7.428, 11.233, 1.765], [2.588, 11.268, 3.428], [3.206, 3.336, 5.287], [3.912, 2.497, 0.476], [4.145, 6.154, 5.106], [6.661, 4.457, 5.696], [12.403, 7.149, 1.521], [10.105, 0.037, 5.972], [1.726, 0.908, 6.188], [6.574, 3.853, 2.075], [2.682, 7.868, 2.894], [3.673, 9.189, 5.456], [1.648, 5.115, 6.885], [2.271, 6.506, 12.541], [2.019, 0.912, 11.104], [0.825, 7.734, 5.602], [1.711, 1.909, 3.005], [7.195, 12.147, 6.719], [11.004, 2.394, 2.62], [3.934, 12.233, 1.047], [9.811, 9.354, 2.294], [10.024, 4.915, 1.26], [4.855, 1.676, 3.458], [5.198, 6.623, 2.049], [12.194, 12.429, 3.836], [1.957, 3.984, 11.201], [8.055, 1.379, 3.541], [4.166, 11.845, 6.33]], "W": [[4.52, 2.956, 9.996], [8.2, 7.792, 8.658], [8.669, 2.467, 0.487], [10.837, 6.84, 9.432], [9.251, 12.414, 8.805], [3.663, 0.666, 8.882], [2.6, 8.336, 10.359], [4.83, 7.853, 12.021], [0.772, 10.51, 10.673], [10.34, 9.44, 10.066], [4.394, 4.559, 7.788], [11.858, 5.519, 11.511], [6.372, 5.903, 10.052], [8.782, 5.367, 8.002], [7.603, 8.15, 11.138], [7.762, 10.467, 9.537], [4.702, 9.56, 1.361], [3.753, 5.946, 9.912], [1.336, 12.024, 8.66], [9.053, 10.049, 7.277], [11.471, 10.936, 8.2], [6.814, 3.765, 8.652], [5.37, 8.623, 9.539], [6.098, 10.648, 11.789], [6.536, 1.151, 0.892], [0.441, 8.733, 8.528], [7.145, 8.5, 1.105], [0.018, 7.99, 11.342], [7.255, 5.924, 0.197], [2.164, 9.469, 0.432], [3.068, 10.154, 8.419], [6.222, 9.346, 7.1], [8.108, 0.272, 11.544], [11.668, 9.965, 0.153], [5.13, 0.638, 11.213], [4.839, 5.032, 12.222], [8.862, 5.289, 10.648], [5.373, 11.345, 8.936], [1.054, 6.213, 9.557], [3.547, 10.738, 11.105], [8.998, 10.267, 12.186], [6.014, 6.657, 7.557], [6.703, 3.179, 11.524], [10.774, 8.161, 7.255], [6.868, 1.03, 9.269]]}}, "structure_relaxed_by_dft": {"cubic_cell_side_angstrom": 12.464, "positions_angstrom": {"Mg": [[9.262, 4.094, 4.268], [10.191, 12.358, 1.173], [1.12, 10.54, 6.11], [10.687, 7.069, 4.08], [8.196, 7.27, 5.828], [0.256, 9.62, 2.795], [0.565, 5.005, 3.89], [1.803, 2.87, 8.406], [5.514, 11.374, 3.643], [0.683, 4.045, 1.178], [3.137, 7.408, 7.642], [5.325, 2.0, 6.785], [9.922, 7.478, 12.399], [11.46, 4.06, 8.932], [9.159, 2.465, 10.003], [11.974, 2.666, 5.494], [3.299, 4.543, 2.492], [11.042, 5.31, 6.373], [8.034, 6.481, 2.914], [5.936, 8.415, 4.039], [11.111, 12.235, 10.829], [8.813, 2.472, 7.046], [8.068, 10.197, 4.566], [10.934, 9.838, 5.109], [11.438, 2.559, 11.86], [11.603, 1.275, 8.196], [0.775, 12.159, 0.915], [7.5, 11.241, 1.715], [2.613, 11.163, 3.409], [3.128, 3.366, 5.333], [3.796, 2.464, 0.534], [4.121, 6.122, 5.127], [6.625, 4.468, 5.763], [12.362, 7.068, 1.541], [9.979, 0.002, 5.887], [1.822, 0.894, 6.13], [6.559, 3.849, 2.112], [2.662, 7.82, 2.872], [3.616, 9.141, 5.45], [1.454, 5.175, 6.766], [2.303, 6.469, 0.059], [2.01, 0.93, 11.017], [0.774, 7.714, 5.474], [1.702, 1.903, 3.082], [7.155, 12.039, 6.693], [10.997, 2.331, 2.562], [3.86, 12.182, 1.031], [9.765, 9.342, 2.211], [9.985, 4.867, 1.23], [4.771, 1.7, 3.515], [5.174, 6.577, 2.085], [12.146, 12.332, 3.863], [2.009, 3.98, 11.128], [7.955, 1.296, 3.533], [4.232, 11.777, 6.227]], "W": [[4.491, 2.972, 9.891], [8.124, 7.741, 8.637], [8.642, 2.365, 0.589], [10.818, 6.753, 9.436], [9.241, 12.273, 8.78], [3.597, 0.761, 8.702], [2.559, 8.305, 10.308], [4.834, 7.792, 11.986], [0.696, 10.374, 10.512], [10.305, 9.4, 9.939], [4.219, 4.606, 7.811], [11.826, 5.412, 11.437], [6.438, 5.836, 10.069], [8.74, 5.331, 8.064], [7.595, 8.133, 11.132], [7.65, 10.401, 9.42], [4.647, 9.541, 1.349], [3.81, 5.995, 9.941], [1.327, 11.98, 8.648], [9.032, 9.933, 7.22], [11.377, 10.84, 8.045], [6.767, 3.675, 8.7], [5.319, 8.566, 9.531], [6.055, 10.58, 11.743], [6.424, 1.171, 0.935], [0.437, 8.58, 8.427], [7.08, 8.518, 1.172], [0.048, 7.882, 11.281], [7.224, 5.94, 0.189], [2.112, 9.477, 0.426], [3.054, 10.145, 8.378], [6.116, 9.243, 7.094], [8.028, 0.316, 11.538], [11.622, 9.941, 0.094], [5.064, 0.697, 11.119], [4.836, 4.954, 12.226], [8.961, 5.193, 10.697], [5.312, 11.33, 8.924], [1.146, 6.138, 9.468], [3.535, 10.694, 11.027], [8.97, 10.276, 12.002], [5.944, 6.585, 7.602], [6.67, 3.158, 11.515], [10.687, 7.972, 7.187], [6.805, 1.055, 9.206]]}}, "notes_on_the_results": {"known_limit": "A later test found that the cells of amorphous Mg₅₅W₄₅ have partly unmixed. On average, Mg is 92% of the atoms in a cell's richer half and 25% in the other, where a random mix would give about 63% and 47%. The means over the cells may therefore depend on their size, and needn't be a uniform film's."}, "run_times": ["tight r²SCAN relaxation in our DFT code, 6 runs (100 atoms): 27 to 243 s each on 16 vCPUs (AMD EPYC).", "r²SCAN relaxations in our DFT code at a strain of each sign, 20 runs (100 atoms): 42 to 150 s each on 16 vCPUs (AMD EPYC)."]}